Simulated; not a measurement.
{"formula": "C18H14ClNO4", "space_group": "P-1", "property": "refractive index and optical absorption", "method": {"name": "r²SCAN+rVV10 by independent particles, moved to HSE06's gap, without excitons, local fields, phonons or spin–orbit coupling", "program": "dft", "known_error": "In our tests on three crystals of molecules or rare-gas atoms the refractive index was 6 to 9% too high, partly because their relaxed cells are denser than the measured ones."}, "notes": ["Local fields, which are strong in a molecule or a molecular ion, would lower the index most along its bonds, and can halve the birefringence, though they hardly changed a carbonate's.", "The onsets rest on HSE06's gap, which is too narrow in such crystals, and leave out excitons, which lower a real edge and so take back much of that error, or reverse it. In our two tests, that gap lay 0.3 and 0.4 eV above the measured edge of absorption.", "Coordinates of k are in the reciprocal axes of the conventional cell.", "The remaining notes are on the crystal's structure and ground state.", "In a crystal of molecules, the gap in r²SCAN+rVV10 was typically 35 to 45% narrower than by G₀W₀ in our tests."], "structure": {"cell": {"a": 7.749, "b": 8.865, "c": 12.137, "alpha": 110.44, "beta": 96.5, "gamma": 104.45}, "sites": [["C", "2i", 0.0037, 0.1257, 0.2281], ["C", "2i", 0.025, 0.8587, 0.2049], ["C", "2i", 0.073, 0.7122, 0.1663], ["C", "2i", 0.0779, 0.9867, 0.1631], ["C", "2i", 0.1322, 0.9654, 0.7161], ["C", "2i", 0.1488, 0.2866, 0.325], ["C", "2i", 0.1783, 0.6955, 0.0794], ["C", "2i", 0.1825, 0.9686, 0.0769], ["C", "2i", 0.2314, 0.8206, 0.0347], ["C", "2i", 0.263, 0.2014, 0.4978], ["C", "2i", 0.2683, 0.3664, 0.254], ["C", "2i", 0.2862, 0.2581, 0.4061], ["C", "2i", 0.389, 0.7054, 0.5532], ["C", "2i", 0.4049, 0.5761, 0.7605], ["C", "2i", 0.4143, 0.188, 0.563], ["C", "2i", 0.4147, 0.7657, 0.4626], ["C", "2i", 0.4393, 0.5074, 0.8543], ["C", "2i", 0.4586, 0.3045, 0.3814], ["H", "2i", 0.0325, 0.5914, 0.6609], ["H", "2i", 0.0298, 0.6138, 0.1999], ["H", "2i", 0.0652, 0.8295, 0.8319], ["H", "2i", 0.1474, 0.8896, 0.6278], ["H", "2i", 0.1306, 0.1703, 0.5201], ["H", "2i", 0.2165, 0.5811, 0.0464], ["H", "2i", 0.2234, 0.0653, 0.0413], ["H", "2i", 0.2545, 0.6629, 0.5681], ["H", "2i", 0.3109, 0.8034, 0.9659], ["H", "2i", 0.2976, 0.7743, 0.4098], ["H", "2i", 0.3088, 0.4617, 0.8755], ["H", "2i", 0.4003, 0.1435, 0.635], ["H", "2i", 0.4636, 0.3941, 0.065], ["H", "2i", 0.499, 0.4052, 0.8227], ["O", "2i", 0.0622, 0.3969, 0.3926], ["O", "2i", 0.0805, 0.104, 0.711], ["O", "2i", 0.2114, 0.4141, 0.1798], ["O", "2i", 0.2553, 0.5864, 0.7275], ["N", "2i", 0.4487, 0.3679, 0.2882], ["Cl", "2i", 0.3614, 0.0437, 0.814]], "relaxed_in": "r²SCAN+rVV10", "starting_structure": "a measured one from the Crystallography Open Database"}, "values": {"refractive_index_at_long_wavelengths": 1.76, "electronic_permittivity": 3.1, "refractive_index_at_589_nm": 1.8, "refractive_index_at_589_nm_by_polarisation": {"at 53° from b": 1.64, "at 38° from b": 1.87, "at 34° from a": 1.89}, "birefringence_at_long_wavelengths": 0.222, "birefringence_at_589_nm": 0.247, "abbe_number": 26, "onset_of_direct_absorption_at_1_per_μm_eV": 4.28, "onset_above_band_gap_eV": 0.07, "onset_of_direct_absorption_at_10_per_μm_eV": 5.05, "direct_absorption_at_589_nm_per_μm": 0, "efficiency_of_an_ideal_solar_cell_0.5_μm_thick_by_direct_absorption_percent": 0.0}, "ground_state": {"method": "r²SCAN+rVV10", "program": "dft", "energy_above_hull_meV_per_atom": 253, "magnetic_order": "none"}, "notes_on_the_results": {"notes": ["Every transition is moved up by 0.93 eV, which makes the least direct gap 4.22 eV, as in HSE06. That is also its band gap, to within 0.02 eV.", "The transition across r²SCAN+rVV10's least direct gap, at the zone-boundary point k = (0, 0, 0.5), is forbidden or nearly so: its Kane energy 2|p|²/m is under 0.01 eV. The first transition at that point whose mean Kane energy is 1 eV or more lies 0.83 eV higher.", "Some polarisation reaches 1 per μm at 4.23 eV, and at 4.51 eV all of them do, a spread of 0.28 eV. The first polarisation lies at 50° from a and the last at 9° from c, 71° apart.", "Up to 11 eV, the mean ε₂, smoothed by 0.1 eV, has 5 peaks, of which the lowest in energy and the most prominent are 4.2 at 5.5 eV, 4.2 at 6.0 eV, 2.6 at 6.8 eV and 1.4 at 9.3 eV.", "The remaining notes are on the crystal's structure and ground state.", "Its volume ends 6% smaller than in the measured structure from which it began. The calculation leaves out thermal and zero-point expansion."]}, "run_times": {"this_property": ["HSE06 single point with band energies (76 atoms, 12 k-points, bands at 8 k-points): 61 s on 32 vCPUs (Intel Xeon).", "r²SCAN+rVV10 single point with independent-particle optics (76 atoms, 24 k-points, 303 bands, k·p interpolation between the k-points): 2.2 min on 16 vCPUs (Intel Xeon).", "r²SCAN+rVV10 single point with independent-particle optics (76 atoms, 24 k-points, 1 k-point for the optics, 106 empty bands): 37 s on 16 vCPUs (AMD EPYC).", "Together these used 78 vCPU-minutes."]}}